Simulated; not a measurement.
{"formula": "Sc2FeCo3", "space_group": "R-3m", "property": "magnetic moments under pressure", "method": {"name": "r²SCAN, from cells of slightly less and more volume with the shape and atoms relaxed, at 0 K", "program": "dft", "known_error": "In our tests of r²SCAN on three strongly magnetic metals, the net moment's fall with pressure was within 12% of the measured one in two of them, but three times too small in YFe₂, and in 29 crystals whose d ln m/d ln V was 1 or more, another meta-GGA found no magnetic order in half, and typically differed by a factor of two in the rest."}, "notes": ["The remaining notes are on the crystal's structure and ground state.", "r²SCAN can give a metal moments that are too large, or that the real one lacks, and can choose the wrong order."], "values": {"log_moment_slope_with_log_volume": 1.07, "hydrostatic_bulk_modulus_GPa": 137}, "structure": {"cell": {"a": 4.969, "c": 11.7}, "sites": [["Sc", "6c", 0, 0, 0.3735], ["Fe", "3a", 0, 0, 0], ["Co", "9d", 0.5, 0, 0.5]], "relaxed_in": "r²SCAN", "starting_structure": "a calculated one from the Alexandria database"}, "ground_state": {"method": "r²SCAN", "program": "dft", "energy_above_hull_meV_per_atom": 0, "magnetic_order": "ferromagnetic"}, "notes_on_the_results": {"notes": ["With 2% less and more volume (steps of 0.02 in ln V), and the shape and atoms relaxed, in the same magnetic order, the pressure changes by +2.88 and −2.62 GPa, which is a bulk modulus of 137 GPa. Each 1% of volume changes a by 0.33% and c by 0.35%.", "The integral of the spin density's size, which is 1.58 μB per atom, changes by −2.14% when squeezed and by +2.15% when stretched, so d ln m/d ln V is 1.07. The net moment changes by −0.061 and +0.073 μB per formula unit."]}, "run_times": {"this_property": ["r²SCAN relaxation in a fixed cell, 5 runs (6 atoms, 10×10×10 k-mesh, spin-polarised): from 9 s (1 step) to 16 s (3 steps) on 16 vCPUs (AMD EPYC), summing to 59 s."]}}